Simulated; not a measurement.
{"formula": "Sc2CrAlC", "space_group": "P4/mmm", "property": "orbital make-up of the electronic states", "method": {"name": "r²SCAN, with Löwdin's projections of the states", "program": "our DFT code", "known_error": "In our tests on 61 crystals, our DFT code and VASP agreed within 0.05 eV on a centre and 1 point on a share nine times in ten, but another choice of orbitals often changes a share by 10 to 60% of itself, and typically moves a centre by 0.1 eV, or by 0.3 for an early metal's d and 0.7 for a metal's p."}, "notes": ["Our DFT code projects the states on free atoms' orbitals, made orthogonal by Löwdin's method, and our own script averages over energy, so counts and shares are approximate.", "A shell's centre is the mean energy of the middle 80% of its filled states, over all its element's atoms, and its marks are the means around their 10% and 90% points. Its count includes its share of the bonds, so a formally empty shell has one too.", "Energies are from the Fermi level, and states are counted down to −17 eV. A shell may have gaps between its marks, so its centre is a mean and needn't be a level. Weight in a distant band can pull a mark far out, and the centre too.", "Densities of states are of both spins, and are converged to about 5%, except beside narrow peaks and in dips. Those at the Fermi level are averaged over about 0.1 eV, so beside a steep edge they take in its tail.", "The rest of the states lies in shells that aren't named, such as most elements' outer s, or in no orbital, as between the atoms. Most metals' empty p shells aren't projected on, so their neighbours' counts and shares take in part of that weight.", "The d shell of Sc is wide enough to take in part of the neighbours' states, so its weight in the filled states and at the Fermi level can be too high.", "The remaining notes are on the crystal's structure and ground state.", "r²SCAN puts the magnetic metals Cr, Fe and Co too low in energy beside many of their compounds, so one that has been made can seem unstable, most of all where that element is among its competing phases.", "r²SCAN can give a metal moments that are too large, or that the real one lacks, and can choose the wrong order."], "values": {"filled_shells": {"Sc 3d": {"electrons_per_atom": 1.8, "centre_eV": -2.23, "lower_mark_eV": -6.1, "upper_mark_eV": -0.6}, "Cr 3d": {"electrons_per_atom": 4.9, "centre_eV": -2.14, "lower_mark_eV": -4.4, "upper_mark_eV": -0.7}, "Al 3p": {"electrons_per_atom": 2.6, "centre_eV": -2.01, "lower_mark_eV": -4.3, "upper_mark_eV": -1.0}, "C 2p": {"electrons_per_atom": 3.5, "centre_eV": -3.19, "lower_mark_eV": -4.8, "upper_mark_eV": -1.5}}, "states_at_the_fermi_level_per_eV_per_atom": 0.28, "mean_states_per_eV_per_atom_in_ranges_from_the_fermi_level": {"−1.5 to 0 eV": 0.63, "−0.3 to 0 eV": 0.37, "0 to 0.3 eV": 0.37, "0 to 1.5 eV": 0.67}, "shares_at_the_fermi_level_percent": {"Cr 3d": 37, "Sc 3d": 35, "C 2p": 10, "Al 3p": 9, "the rest": 8}, "states_at_the_fermi_level_per_eV_per_atom_of_its_element": {"Sc 3d": 0.25, "Cr 3d": 0.51, "Al 3p": 0.13, "C 2p": 0.14}}, "structure": {"cell": {"a": 4.504, "c": 3.975}, "sites": [["Sc", "2e", 0, 0.5, 0.5], ["Cr", "1a", 0, 0, 0], ["Al", "1c", 0.5, 0.5, 0], ["C", "1b", 0, 0, 0.5]], "relaxed_in": "r²SCAN", "starting_structure": "a calculated one from the Alexandria database"}, "ground_state": {"method": "r²SCAN", "program": "our DFT code", "energy_above_hull_meV_per_atom": 72, "magnetic_order": "antiferromagnetic"}, "notes_on_the_results": {"notes": ["Within 1.5 eV of the Fermi level the density of states, per eV and atom and averaged over about 0.1 eV, is highest (1.28) at −1.40 eV. It stays above half of that from −2.68 to −0.88 eV, which reaches beyond those 1.5 eV. Within 1.5 eV of the Fermi level it is lowest (0.21) at −0.55 eV."]}, "run_times": {"this_property": ["Our DFT code, r²SCAN single point with density of states (10 atoms, 8×8×8 k-mesh, 15×15×15 k-mesh for the density of states, spin-polarised): 44 s on 16 vCPUs (AMD EPYC)."]}}